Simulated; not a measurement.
{"formula": "La2Mg4NiPd", "space_group": "Amm2", "property": "plasma frequency and Fermi velocity", "method": {"name": "r²SCAN", "program": "The DFT code and BoltzTraP2 26.3.1", "known_error": "In our tests on 28 metals, its plasma frequencies missed the measured ones by 13% in the median and were mostly too high, most of all in the magnets Fe and FeSn, at 1.7 and 2.6 times the measured."}, "notes": ["BoltzTraP2 interpolated the bands from 3661 irreducible k-points. The sums over the Fermi surface are at 300 K, without spin–orbit coupling. The plasma frequency is Drude's, unscreened. All electrons are taken to have one mean free path λ, which isn't calculated. Correlations that make electrons heavier are left out."], "values": {"plasma_frequency_eV": 3.1, "rms_fermi_velocity_1e5_m_per_s": 3.78, "resistivity_times_mean_free_path_1e-16_ohm_m2": 21.3, "lowest_plasma_frequency_eV": 2.1, "highest_plasma_frequency_eV": 4.04, "resistivity_times_mean_free_path_along_best_axis_1e-16_ohm_m2": 13.6, "resistivity_times_mean_free_path_along_worst_axis_1e-16_ohm_m2": 39.6}, "structure": {"cell": {"a": 8.313, "b": 4.313, "c": 10.304}, "sites": [["La", "2a", 0, 0, 0], ["La", "2b", 0.5, 0, 0.1165], ["Mg", "4c", 0.1905, 0, 0.7129], ["Mg", "4c", 0.299, 0, 0.4011], ["Ni", "2a", 0, 0, 0.2777], ["Pd", "2b", 0.5, 0, 0.8345]], "relaxed_in": "r²SCAN", "starting_structure": "a calculated one from the Open Quantum Materials Database"}, "ground_state": {"method": "r²SCAN", "program": "dft", "energy_above_hull_meV_per_atom": 3, "magnetic_order": "none"}, "notes_on_the_results": {"notes": ["The plasma frequency is 4.04 eV along b, 2.83 along a and 2.10 along c, with a root mean square of 3.10. On their own k-mesh, these sums have 0.59 states per eV and atom at the Fermi level.", "The resistivity times λ is 13.6 × 10⁻¹⁶ Ω m² along b, 23.7 along a and 39.6 along c, with a harmonic mean of 21.3."]}, "run_times": {"this_property": ["r²SCAN single point with band energies (8 atoms, 240 k-points, bands at 88 k-points): 36 s on 4 vCPUs (AMD EPYC).", "r²SCAN single point with band energies, 9 runs (8 atoms, 240 k-points): from 18 s (bands at 200 k-points) to 51 s (bands at 1,831 k-points) on 16 vCPUs (AMD EPYC), summing to 4.9 min.", "BoltzTraP2, band interpolation and Boltzmann transport, 4 runs (8 atoms, 6 bands): from 3 s (88 irreducible k-points) to 13 s (1,328 irreducible k-points) on 4 vCPUs (AMD EPYC), summing to 25 s.", "BoltzTraP2, band interpolation and Boltzmann transport (8 atoms, 6 bands, 3,661 irreducible k-points): 45 s on 32 vCPUs (Intel Xeon).", "Together these used 1.8 vCPU-hours."]}}